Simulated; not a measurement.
{"material": "Ti₃SiC₂ on Ge(110)", "family": "metallic compounds on silicon and germanium", "design": {"semiconductor": "Ge", "face": "(110)", "contact": "Ti3SiC2"}, "name": "Ti₃SiC₂ on Ge(110)", "semiconductor": "Ge", "semiconductor_face": "(110)", "contact": "Ti3SiC2", "contact_structure": "MAX phase", "contact_space_group": "P6_3/mmc", "spin": "none, so any magnetic order is left out", "terminating_element": null, "segregated_element": null, "method": "Periodic cells of alternating semiconductor and contact, each with two interfaces and its own orientation of the contact, which takes the strain. The learned potential PET-MAD chose each cell's endings and arrangement. Our DFT code then relaxed all but the semiconductor's middle in r²SCAN (PAW, 480 eV). A barrier joins r²SCAN's Fermi level to the bulk's HSE06 band edges through the electrostatic potential in that middle, with spin–orbit coupling in the valence edge. It and the interface energy are means of the cell's two interfaces. The interface energy is against the bulk semiconductor and the strained contact, whose strain energy is the learned potential's, at the chemical potentials given, which are in the middle of any range that is left free, and against the pure element for any added atoms. That with no reservoir has each cell at the potentials that favour it least, of those that the two crystals allow. A relaxation has settled once its forces are under 0.12 eV/Å and the next step promises under 0.03 eV, or once they are under 0.35 eV/Å and two steps have gained under 0.03 eV.", "check_against_measurements": {"summary": "This method failed its comparison with measurements on such contacts. Against published barriers of 12 compound contacts on Si and Ge, half of them sputtered nitrides and most with one reading, it was 0.30 eV off (root mean square). The difference between two contacts was 0.36 eV off, which is worse than the 0.26 eV of predicting none, and had the right sign in only 7 of 18 pairs that differ by 0.2 eV or more. Three of the nitrides, including the worst miss, had an amorphous layer at the interface, which the calculation lacks, but it fails without them too. SiGe and interface energies are unchecked. So these values are this method's, and aren't known to be a real contact's.", "properties": {}}, "known_limit": "In the comparison with measurements, six of the seven contacts on Ge whose electron barriers were calculated under 0.35 eV measure 0.49 to 0.60 eV. So a low calculated electron barrier on Ge, or a high one for holes, is probably not a real contact's.", "notes": ["every interface is clean and at 0 K; the search lets the outer 3 to 4 Å of each crystal mix, which for a reactive metal can take up most or all of the contact, as that may be only 11 Å thick", "the search is short and can miss the lowest arrangement, and the barriers have no image lowering or band bending", "the k-mesh is shifted to leave out the zone's centre, so states at a band's very edge aren't sampled; a negative barrier means that the Fermi level lies in the band, and its size is rough", "VASP supplied the band edges' small steps from the k-mesh to the true extrema, and the spin–orbit shift"], "caution": "Some of these results are doubtful; see the notes after them.", "electron_barrier_eV": 0.48, "hole_barrier_eV": 0.17, "hse06_band_gap_eV": 0.65, "interface_energy_J_per_m2": -0.6, "interface_energy_with_no_reservoir_J_per_m2": 1.41, "values_are": "means over the cells", "cells_without_a_result": 0, "barrier_standard_error_eV": 0.1, "barrier_standard_error_is": "from the 0.14 eV by which such a contact's cells usually scatter", "chemical_potentials_against_the_elements_eV": {"Ge": 0.0, "Ti": -0.65, "Si": -1.95, "C": -0.97}, "cells": [{"contact_face": "(0001)", "contact_strains_percent": [6.8, -1.9], "area_angstrom2": 68.3, "formula": "C48Ge80Si16Ti74", "electron_barrier_eV": 0.5, "hole_barrier_eV": 0.15, "interface_energy_J_per_m2": -0.73, "k_mesh": [6, 2, 1], "largest_force_eV_per_angstrom": 0.113, "relaxation_settled": true, "thickest_mixed_layer_angstrom": 0.9, "contact_atoms": 138, "contact_atoms_over_3.6_angstrom_from_the_semiconductors": 110, "structure_from_the_learned_potential": {"lattice_angstrom": [[0.0, 5.676, 0.0], [-12.04, 0.0, 0.0], [-2.011, -2.828, 50.977]], "species": ["Ti", "Ti", "Ti", "Ti", "Ti", "Ti", "Ti", "Ti", "C", "C", "C", "C", "C", "C", "C", "C", "Ti", "Ti", "Ti", "Ti", "Ti", "Ti", "Ti", "Ti", "Ge", "Ge", "Ge", "Ge", "Ge", "Ge", "Ge", "Ti", "Ge", "Ge", "Ge", "Ge", "Ge", "Ge", "Ge", "Ge", "Ge", "Ge", "Ge", "Ge", "Ge", "Ge", "Ge", "Ge", "Ge", "Ge", "Ge", "Ge", "Ge", "Ge", "Ge", "Ge", "Ge", "Ge", "Ge", "Ge", "Ge", "Ge", "Ge", "Ge", "Ge", "Ge", "Ge", "Ge", "Ge", "Ge", "Ge", "Ge", "Ge", "Ge", "Ge", "Ge", "Ge", "Ge", "Ge", "Ge", "Ge", "Ge", "Ge", "Ge", "Ge", "Ge", "Ge", "Ge", "Ge", "Ge", "Ge", "Ge", "Ge", "Ge", "Ge", "Ge", "Ge", "Ge", "Ti", "Ge", "Ge", "Ge", "Ge", "Ge", "Ge", "Ge", "Ti", "Ti", "Ti", "Ti", "Ti", "Ti", "Ti", "Ti", "C", "C", "C", "C", "C", "C", "C", "C", "Ti", "Ti", "Ti", "Ti", "Ti", "Ti", "Ti", "Ti", "C", "C", "C", "C", "C", "C", "C", "C", "Ti", "Ti", "Ti", "Ti", "Ti", "Ti", "Ti", "Ti", "Si", "Si", "Si", "Si", "Si", "Si", "Si", "Si", "Ti", "Ti", "Ti", "Ti", "Ti", "Ti", "Ti", "Ti", "C", "C", "C", "C", "C", "C", "C", "C", "Ti", "Ti", "Ti", "Ti", "Ti", "Ti", "Ti", "Ti", "C", "C", "C", "C", "C", "C", "C", "C", "Ti", "Ti", "Ti", "Ti", "Ti", "Ti", "Ti", "Ti", "Si", "Si", "Si", "Si", "Si", "Si", "Si", "Si", "Ti", "Ti", "Ti", "Ti", "Ti", "Ti", "Ti", "Ti", "C", "C", "C", "C", "C", "C", "C", "C"], "cartesian_positions_angstrom": [[-4.005, 2.082, -16.83], [-2.498, 4.988, -16.808], [-5.51, 4.988, -16.808], [-0.985, 2.108, -16.791], [-7.025, 2.108, -16.791], [-8.532, 4.957, -16.759], [-11.517, 4.956, -16.759], [-10.024, 2.13, -16.746], [-4.004, 4.061, -15.57], [-0.994, 4.012, -15.523], [-7.016, 4.012, -15.524], [-2.512, 1.162, -15.527], [-5.498, 1.162, -15.528], [-11.522, 1.193, -15.449], [-8.527, 1.193, -15.448], [-10.024, 4.022, -15.406], [-2.544, 3.092, -14.548], [-5.467, 3.092, -14.549], [-1.003, 0.204, -14.438], [-7.007, 0.205, -14.438], [-11.582, 3.054, -14.398], [-8.469, 3.055, -14.397], [-10.025, 0.269, -14.359], [-4.005, 0.215, -14.385], [-6.167, 1.794, -12.452], [-1.84, 1.794, -12.451], [-5.789, 4.721, -12.444], [-2.223, 4.726, -12.441], [-11.53, 4.793, -12.29], [-8.52, 4.791, -12.288], [-10.028, 2.617, -12.218], [-4.004, 3.155, -11.67], [-4.012, 5.402, -10.128], [-11.957, 5.719, -10.036], [-8.11, 5.72, -10.034], [-2.067, 1.292, -10.031], [-5.958, 1.29, -10.03], [-10.034, 1.562, -9.989], [-1.992, 2.82, -8.063], [-6.024, 2.82, -8.064], [0.003, 4.273, -8.043], [-8.02, 4.272, -8.044], [-10.029, 2.901, -7.98], [-4.007, 4.212, -7.988], [-2.007, 1.419, -6.02], [-10.033, 1.419, -6.02], [-6.02, 1.419, -6.02], [0.0, 0.0, -6.02], [-8.027, 0.0, -6.02], [-4.013, 0.0, -6.02], [0.0, 4.257, -4.013], [-8.027, 4.257, -4.013], [-4.013, 4.257, -4.013], [-10.033, 2.838, -4.013], [-6.02, 2.838, -4.013], [-2.007, 2.838, -4.013], [-10.033, 1.419, -2.007], [-6.02, 1.419, -2.007], [-2.007, 1.419, -2.007], [-8.027, 0.0, -2.007], [-4.013, 0.0, -2.007], [0.0, 0.0, -2.007], [-8.027, 4.257, 0.0], [-4.013, 4.257, 0.0], [0.0, 4.257, 0.0], [-6.02, 2.838, 0.0], [-2.007, 2.838, 0.0], [-10.033, 2.838, 0.0], [-6.02, 1.419, 2.007], [-2.007, 1.419, 2.007], [-10.033, 1.419, 2.007], [-4.013, 0.0, 2.007], [0.0, 0.0, 2.007], [-8.027, 0.0, 2.007], [-4.013, 4.257, 4.013], [0.0, 4.257, 4.013], [-8.027, 4.257, 4.013], [-2.007, 2.838, 4.013], [-10.033, 2.838, 4.013], [-6.02, 2.838, 4.013], [-2.007, 1.419, 6.02], [-10.033, 1.419, 6.02], [-6.02, 1.419, 6.02], [0.0, 0.0, 6.02], [-8.027, 0.0, 6.02], [-4.013, 0.0, 6.02], [-6.018, 2.888, 7.985], [0.001, 4.195, 7.984], [-2.006, 2.824, 8.041], [-10.031, 2.825, 8.042], [-8.034, 4.277, 8.068], [-4.002, 4.277, 8.068], [-12.039, 5.534, 9.993], [-7.961, 0.134, 10.031], [-4.076, 0.133, 10.031], [-1.922, 1.375, 10.03], [-10.114, 1.374, 10.032], [-6.017, 1.698, 10.116], [-6.013, 3.938, 11.665], [-12.042, 4.48, 12.221], [-10.53, 2.303, 12.282], [-1.493, 2.293, 12.284], [-7.798, 2.37, 12.437], [-4.22, 2.378, 12.437], [-8.173, 5.306, 12.451], [-3.854, 5.306, 12.452], [-12.036, 1.151, 14.353], [-6.015, 1.201, 14.38], [-10.48, 4.04, 14.391], [-1.555, 4.04, 14.392], [-9.019, 1.213, 14.433], [-3.013, 1.215, 14.435], [-7.477, 3.997, 14.542], [-4.556, 3.999, 14.544], [-12.036, 3.073, 15.4], [-10.538, 0.224, 15.442], [-1.494, 0.224, 15.444], [-7.51, 0.254, 15.522], [-9.027, 3.081, 15.517], [-4.522, 0.255, 15.524], [-3.006, 3.081, 15.52], [-6.016, 3.03, 15.565], [-12.036, 4.963, 16.74], [-10.544, 2.136, 16.752], [-1.488, 2.137, 16.753], [-9.036, 4.982, 16.784], [-2.997, 4.984, 16.785], [-7.523, 2.104, 16.801], [-4.511, 2.103, 16.802], [-6.017, 5.01, 16.822], [-10.539, 4.029, 18.036], [-9.039, 1.19, 18.06], [-1.492, 4.029, 18.036], [-12.036, 1.189, 18.027], [-4.505, 4.037, 18.076], [-2.993, 1.19, 18.06], [-7.528, 4.037, 18.076], [-6.016, 1.188, 18.095], [-10.543, 0.244, 19.123], [-9.038, 3.083, 19.132], [-1.489, 0.244, 19.123], [-12.036, 3.082, 19.117], [-4.499, 0.242, 19.167], [-2.995, 3.084, 19.132], [-7.534, 0.242, 19.166], [-6.016, 3.09, 19.148], [-12.034, 4.897, 21.13], [-10.544, 2.067, 21.13], [-2.969, 4.894, 21.135], [-1.484, 2.068, 21.13], [-6.015, 4.894, 21.141], [-4.494, 2.081, 21.138], [-9.06, 4.893, 21.135], [-7.536, 2.08, 21.138], [-10.53, 0.246, 23.13], [-9.026, 3.082, 23.13], [-1.494, 0.246, 23.129], [-12.032, 3.083, 23.132], [-4.504, 0.245, 23.119], [-2.998, 3.083, 23.13], [-7.521, 0.245, 23.12], [-6.012, 3.082, 23.127], [-10.528, 4.028, 24.213], [-9.022, 1.188, 24.21], [-1.496, 4.028, 24.213], [-12.032, 1.19, 24.213], [-4.506, 4.028, 24.209], [-3.002, 1.188, 24.21], [-7.518, 4.027, 24.209], [-6.012, 1.187, 24.206], [-12.032, 4.97, 25.486], [-10.527, 2.132, 25.487], [-3.003, 4.97, 25.486], [-1.498, 2.132, 25.486], [-6.012, 4.969, 25.487], [-4.508, 2.132, 25.486], [-9.021, 4.969, 25.487], [-7.517, 2.132, 25.487], [-10.527, 0.233, 26.763], [-9.021, 3.073, 26.766], [-1.495, 0.234, 26.762], [-12.031, 3.071, 26.763], [-4.505, 0.233, 26.767], [-3.001, 3.073, 26.766], [-7.517, 0.233, 26.767], [-6.011, 3.074, 26.77], [-10.529, 4.02, 27.844], [-9.025, 1.183, 27.844], [-1.492, 4.02, 27.844], [-12.031, 1.183, 27.842], [-4.502, 4.021, 27.855], [-2.996, 1.183, 27.844], [-7.519, 4.021, 27.855], [-6.01, 1.184, 27.846], [-12.034, 5.037, 29.845], [-10.544, 2.191, 29.845], [-2.968, 5.041, 29.84], [-1.483, 2.191, 29.845], [-6.013, 5.041, 29.834], [-4.492, 2.174, 29.838], [-9.059, 5.041, 29.84], [-7.534, 2.175, 29.837], [-10.542, 4.022, 31.847], [-9.037, 1.182, 31.838], [-1.488, 4.022, 31.848], [-12.036, 1.183, 31.854], [-4.498, 4.024, 31.803], [-2.994, 1.182, 31.838], [-7.533, 4.024, 31.803], [-6.015, 1.175, 31.823], [-10.539, 0.235, 32.936], [-9.038, 3.074, 32.912], [-1.492, 0.235, 32.936], [-12.035, 3.075, 32.945], [-4.504, 0.227, 32.896], [-2.993, 3.074, 32.912], [-7.527, 0.226, 32.896], [-6.015, 3.077, 32.878]]}, "structure_relaxed_in_r2scan": {"lattice_angstrom": [[0.0, 5.676, 0.0], [-12.04, 0.0, 0.0], [-1.998, -2.828, 51.039]], "species": ["Ti", "Ti", "Ti", "Ti", "Ti", "Ti", "Ti", "Ti", "C", "C", "C", "C", "C", "C", "C", "C", "Ti", "Ti", "Ti", "Ti", "Ti", "Ti", "Ti", "Ti", "Ge", "Ge", "Ge", "Ge", "Ge", "Ge", "Ge", "Ti", "Ge", "Ge", "Ge", "Ge", "Ge", "Ge", "Ge", "Ge", "Ge", "Ge", "Ge", "Ge", "Ge", "Ge", "Ge", "Ge", "Ge", "Ge", "Ge", "Ge", "Ge", "Ge", "Ge", "Ge", "Ge", "Ge", "Ge", "Ge", "Ge", "Ge", "Ge", "Ge", "Ge", "Ge", "Ge", "Ge", "Ge", "Ge", "Ge", "Ge", "Ge", "Ge", "Ge", "Ge", "Ge", "Ge", "Ge", "Ge", "Ge", "Ge", "Ge", "Ge", "Ge", "Ge", "Ge", "Ge", "Ge", "Ge", "Ge", "Ge", "Ge", "Ge", "Ge", "Ge", "Ge", "Ge", "Ti", "Ge", "Ge", "Ge", "Ge", "Ge", "Ge", "Ge", "Ti", "Ti", "Ti", "Ti", "Ti", "Ti", "Ti", "Ti", "C", "C", "C", "C", "C", "C", "C", "C", "Ti", "Ti", "Ti", "Ti", "Ti", "Ti", "Ti", "Ti", "C", "C", "C", "C", "C", "C", "C", "C", "Ti", "Ti", "Ti", "Ti", "Ti", "Ti", "Ti", "Ti", "Si", "Si", "Si", "Si", "Si", "Si", "Si", "Si", "Ti", "Ti", "Ti", "Ti", "Ti", "Ti", "Ti", "Ti", "C", "C", "C", "C", "C", "C", "C", "C", "Ti", "Ti", "Ti", "Ti", "Ti", "Ti", "Ti", "Ti", "C", "C", "C", "C", "C", "C", "C", "C", "Ti", "Ti", "Ti", "Ti", "Ti", "Ti", "Ti", "Ti", "Si", "Si", "Si", "Si", "Si", "Si", "Si", "Si", "Ti", "Ti", "Ti", "Ti", "Ti", "Ti", "Ti", "Ti", "C", "C", "C", "C", "C", "C", "C", "C"], "cartesian_positions_angstrom": [[-4.009, 2.097, -16.836], [-2.498, 4.981, -16.824], [-5.521, 4.981, -16.824], [-0.991, 2.114, -16.816], [-7.028, 2.114, -16.816], [-8.536, 4.962, -16.781], [-11.523, 4.963, -16.781], [-10.03, 2.127, -16.773], [-4.01, 4.051, -15.582], [-0.995, 4.014, -15.557], [-7.024, 4.013, -15.557], [-2.515, 1.168, -15.544], [-5.504, 1.168, -15.544], [-11.529, 1.204, -15.475], [-8.53, 1.204, -15.475], [-10.029, 4.027, -15.451], [-2.526, 3.096, -14.566], [-5.493, 3.095, -14.566], [-0.999, 0.217, -14.467], [-7.021, 0.217, -14.467], [-11.575, 3.068, -14.432], [-8.484, 3.068, -14.431], [-10.03, 0.262, -14.386], [-4.01, 0.2, -14.423], [-6.116, 1.782, -12.463], [-1.905, 1.782, -12.464], [-5.799, 4.745, -12.515], [-2.223, 4.747, -12.515], [-11.474, 4.816, -12.323], [-8.588, 4.817, -12.322], [-10.031, 2.591, -12.247], [-4.011, 3.225, -11.663], [-4.014, 5.36, -10.067], [-11.952, 5.705, -10.035], [-8.115, 5.705, -10.034], [-2.067, 1.27, -10.009], [-5.961, 1.271, -10.009], [-10.033, 1.552, -9.992], [-1.999, 2.819, -8.05], [-6.026, 2.819, -8.049], [0.001, 4.267, -8.039], [-8.026, 4.267, -8.039], [-10.032, 2.894, -7.976], [-4.013, 4.213, -7.94], [-2.007, 1.419, -6.02], [-10.033, 1.419, -6.02], [-6.02, 1.419, -6.02], [0.0, 0.0, -6.02], [-8.027, 0.0, -6.02], [-4.013, 0.0, -6.02], [0.0, 4.257, -4.013], [-8.027, 4.257, -4.013], [-4.013, 4.257, -4.013], [-10.033, 2.838, -4.013], [-6.02, 2.838, -4.013], [-2.007, 2.838, -4.013], [-10.033, 1.419, -2.007], [-6.02, 1.419, -2.007], [-2.007, 1.419, -2.007], [-8.027, 0.0, -2.007], [-4.013, 0.0, -2.007], [0.0, 0.0, -2.007], [-8.027, 4.257, 0.0], [-4.013, 4.257, 0.0], [0.0, 4.257, 0.0], [-6.02, 2.838, 0.0], [-2.007, 2.838, 0.0], [-10.033, 2.838, 0.0], [-6.02, 1.419, 2.007], [-2.007, 1.419, 2.007], [-10.033, 1.419, 2.007], [-4.013, 0.0, 2.007], [0.0, 0.0, 2.007], [-8.027, 0.0, 2.007], [-4.013, 4.257, 4.013], [0.0, 4.257, 4.013], [-8.027, 4.257, 4.013], [-2.007, 2.838, 4.013], [-10.033, 2.838, 4.013], [-6.02, 2.838, 4.013], [-2.007, 1.419, 6.02], [-10.033, 1.419, 6.02], [-6.02, 1.419, 6.02], [0.0, 0.0, 6.02], [-8.027, 0.0, 6.02], [-4.013, 0.0, 6.02], [-6.016, 2.882, 7.936], [0.004, 4.196, 7.968], [-2.002, 2.828, 8.033], [-10.03, 2.827, 8.033], [-8.03, 4.272, 8.045], [-4.002, 4.272, 8.045], [-12.032, 5.539, 9.978], [-7.961, 0.145, 9.996], [-4.063, 0.145, 9.995], [-1.91, 1.385, 10.019], [-10.115, 1.384, 10.019], [-6.012, 1.724, 10.055], [-6.01, 3.865, 11.64], [-12.03, 4.499, 12.226], [-10.587, 2.273, 12.301], [-1.431, 2.272, 12.301], [-7.802, 2.349, 12.488], [-4.214, 2.35, 12.487], [-8.115, 5.307, 12.442], [-3.906, 5.309, 12.442], [-12.029, 1.15, 14.36], [-6.009, 1.212, 14.393], [-10.483, 4.021, 14.405], [-1.535, 4.021, 14.405], [-9.02, 1.196, 14.44], [-2.998, 1.196, 14.439], [-7.492, 3.994, 14.54], [-4.526, 3.993, 14.54], [-12.029, 3.062, 15.423], [-10.53, 0.209, 15.447], [-1.489, 0.209, 15.447], [-7.503, 0.245, 15.516], [-9.023, 3.075, 15.529], [-4.515, 0.244, 15.516], [-2.995, 3.074, 15.529], [-6.009, 3.036, 15.553], [-12.029, 4.962, 16.742], [-10.535, 2.126, 16.75], [-1.483, 2.125, 16.75], [-9.028, 4.975, 16.785], [-2.99, 4.975, 16.785], [-7.52, 2.106, 16.793], [-4.498, 2.106, 16.793], [-6.009, 4.992, 16.806], [-10.531, 4.03, 18.028], [-9.031, 1.187, 18.046], [-1.486, 4.029, 18.028], [-12.029, 1.185, 18.02], [-4.501, 4.031, 18.06], [-2.987, 1.187, 18.046], [-7.516, 4.031, 18.06], [-6.009, 1.188, 18.071], [-10.532, 0.232, 19.11], [-9.031, 3.073, 19.112], [-1.485, 0.232, 19.111], [-12.028, 3.071, 19.098], [-4.494, 0.236, 19.135], [-2.987, 3.073, 19.113], [-7.523, 0.236, 19.135], [-6.009, 3.074, 19.126], [-12.028, 4.925, 21.13], [-10.533, 2.103, 21.13], [-2.994, 4.932, 21.137], [-1.484, 2.103, 21.13], [-6.008, 4.922, 21.142], [-4.477, 2.124, 21.138], [-9.023, 4.932, 21.137], [-7.54, 2.124, 21.137], [-10.522, 0.232, 23.15], [-9.02, 3.073, 23.155], [-1.492, 0.232, 23.15], [-12.027, 3.071, 23.155], [-4.501, 0.237, 23.148], [-2.995, 3.073, 23.155], [-7.514, 0.237, 23.148], [-6.007, 3.075, 23.153], [-10.523, 4.029, 24.227], [-9.019, 1.19, 24.225], [-1.492, 4.029, 24.227], [-12.027, 1.19, 24.224], [-4.503, 4.03, 24.226], [-2.995, 1.19, 24.225], [-7.512, 4.03, 24.226], [-6.007, 1.191, 24.223], [-12.027, 4.968, 25.498], [-10.521, 2.129, 25.498], [-2.996, 4.968, 25.498], [-1.493, 2.129, 25.498], [-6.007, 4.968, 25.498], [-4.503, 2.129, 25.498], [-9.018, 4.968, 25.498], [-7.512, 2.129, 25.498], [-10.523, 0.23, 26.769], [-9.019, 3.068, 26.771], [-1.491, 0.23, 26.77], [-12.027, 3.069, 26.773], [-4.503, 0.23, 26.771], [-2.995, 3.068, 26.771], [-7.511, 0.23, 26.77], [-6.007, 3.067, 26.772], [-10.522, 4.026, 27.846], [-9.019, 1.186, 27.842], [-1.492, 4.026, 27.846], [-12.027, 1.188, 27.842], [-4.501, 4.021, 27.847], [-2.994, 1.185, 27.843], [-7.513, 4.021, 27.847], [-6.007, 1.183, 27.845], [-12.027, 5.003, 29.871], [-10.532, 2.155, 29.87], [-2.994, 4.994, 29.863], [-1.483, 2.156, 29.87], [-6.008, 5.006, 29.858], [-4.475, 2.138, 29.863], [-9.021, 4.996, 29.863], [-7.538, 2.137, 29.863], [-10.53, 4.027, 31.895], [-9.029, 1.186, 31.891], [-1.484, 4.028, 31.895], [-12.027, 1.189, 31.906], [-4.493, 4.022, 31.871], [-2.985, 1.186, 31.891], [-7.521, 4.022, 31.871], [-6.007, 1.185, 31.877], [-10.53, 0.23, 32.977], [-9.029, 3.072, 32.96], [-1.485, 0.23, 32.977], [-12.027, 3.074, 32.986], [-4.5, 0.228, 32.946], [-2.985, 3.072, 32.961], [-7.515, 0.228, 32.946], [-6.007, 3.071, 32.935]]}}, {"contact_face": "(0001)", "contact_strains_percent": [4.1, -2.4], "area_angstrom2": 91.1, "formula": "C44Ge104Si11Ti66", "electron_barrier_eV": 0.47, "hole_barrier_eV": 0.19, "interface_energy_J_per_m2": -0.47, "depth_of_the_deepest_atom_whose_bonding_differs_from_the_bulks_angstrom": 4.0, "k_mesh": [4, 2, 1], "largest_force_eV_per_angstrom": 0.054, "relaxation_settled": true, "thickest_mixed_layer_angstrom": 0.0, "contact_atoms": 121, "contact_atoms_over_3.6_angstrom_from_the_semiconductors": 82, "structure_from_the_learned_potential": {"lattice_angstrom": [[8.027, 0.0, 0.0], [0.0, 11.351, 0.0], [2.542, 6.083, 40.858]], "species": ["Ti", "Ti", "Ti", "Ti", "Ti", "Ti", "Ti", "Ti", "Ti", "Ti", "Ti", "C", "C", "C", "C", "C", "C", "C", "C", "C", "C", "C", "Ti", "Ti", "Ti", "Ti", "Ti", "Ti", "Ti", "Ti", "Ti", "Ti", "Ti", "Ge", "Ge", "Ge", "Ge", "Ge", "Ge", "Ge", "Ge", "Ge", "Ge", "Ge", "Ge", "Ge", "Ge", "Ge", "Ge", "Ge", "Ge", "Ge", "Ge", "Ge", "Ge", "Ge", "Ge", "Ge", "Ge", "Ge", "Ge", "Ge", "Ge", "Ge", "Ge", "Ge", "Ge", "Ge", "Ge", "Ge", "Ge", "Ge", "Ge", "Ge", "Ge", "Ge", "Ge", "Ge", "Ge", "Ge", "Ge", "Ge", "Ge", "Ge", "Ge", "Ge", "Ge", "Ge", "Ge", "Ge", "Ge", "Ge", "Ge", "Ge", "Ge", "Ge", "Ge", "Ge", "Ge", "Ge", "Ge", "Ge", "Ge", "Ge", "Ge", "Ge", "Ge", "Ge", "Ge", "Ge", "Ge", "Ge", "Ge", "Ge", "Ge", "Ge", "Ge", "Ge", "Ge", "Ge", "Ge", "Ge", "Ge", "Ge", "Ge", "Ge", "Ge", "Ge", "Ge", "Ge", "Ge", "Ge", "Ge", "Ge", "Ge", "Ge", "Ge", "Ti", "Ti", "Ti", "Ti", "Ti", "Ti", "Ti", "Ti", "Ti", "Ti", "Ti", "C", "C", "C", "C", "C", "C", "C", "C", "C", "C", "C", "Ti", "Ti", "Ti", "Ti", "Ti", "Ti", "Ti", "Ti", "Ti", "Ti", "Ti", "C", "C", "C", "C", "C", "C", "C", "C", "C", "C", "C", "Ti", "Ti", "Ti", "Ti", "Ti", "Ti", "Ti", "Ti", "Ti", "Ti", "Ti", "Si", "Si", "Si", "Si", "Si", "Si", "Si", "Si", "Si", "Si", "Si", "Ti", "Ti", "Ti", "Ti", "Ti", "Ti", "Ti", "Ti", "Ti", "Ti", "Ti", "C", "C", "C", "C", "C", "C", "C", "C", "C", "C", "C"], "cartesian_positions_angstrom": [[2.204, 5.076, -15.252], [5.118, 6.111, -15.271], [8.786, 10.248, -15.187], [8.054, 7.15, -15.267], [7.315, 4.025, -15.25], [5.847, 9.228, -15.218], [2.939, 8.189, -15.221], [3.659, -0.077, -15.162], [1.469, 1.968, -15.181], [6.582, 0.946, -15.178], [4.382, 2.992, -15.218], [4.638, 7.842, -13.956], [1.738, 6.801, -13.958], [6.824, 5.758, -14.017], [2.458, 9.904, -13.856], [3.902, 4.724, -13.97], [8.292, 0.602, -13.847], [7.577, 8.883, -13.943], [0.97, 3.682, -13.925], [5.358, -0.405, -13.849], [6.1, 2.633, -13.896], [3.161, 1.63, -13.851], [3.474, 6.448, -12.888], [1.968, 0.247, -12.731], [8.509, 5.422, -12.922], [7.072, -0.792, -12.837], [5.625, 4.377, -12.931], [4.176, 9.529, -12.76], [2.676, 3.394, -12.831], [7.802, 2.328, -12.767], [6.369, 7.488, -12.945], [1.263, 8.48, -12.862], [4.864, 1.333, -12.758], [3.891, -0.134, -10.537], [2.946, 8.141, -10.707], [2.194, 5.304, -10.888], [1.986, 1.814, -10.532], [7.533, 4.037, -10.746], [4.23, 3.553, -10.737], [5.711, 5.924, -10.908], [6.273, 1.42, -10.413], [6.016, 9.107, -10.771], [8.146, 11.007, -10.427], [7.955, 7.306, -10.909], [3.954, 10.172, -8.155], [0.992, 6.311, -8.994], [8.061, 9.987, -8.109], [2.03, 8.539, -8.122], [6.009, 2.657, -8.117], [1.986, 2.74, -8.138], [7.988, 4.151, -8.113], [4.416, 6.71, -9.058], [4.04, 4.172, -8.191], [5.91, 8.663, -8.185], [6.02, 7.095, -6.02], [6.02, 1.419, -6.02], [2.007, 7.095, -6.02], [2.007, 1.419, -6.02], [0.0, 0.0, -6.02], [0.0, 5.676, -6.02], [4.013, 0.0, -6.02], [4.013, 5.676, -6.02], [0.0, 9.932, -4.013], [0.0, 4.257, -4.013], [4.013, 9.932, -4.013], [4.013, 4.257, -4.013], [2.007, 2.838, -4.013], [2.007, 8.514, -4.013], [6.02, 2.838, -4.013], [6.02, 8.514, -4.013], [2.007, 1.419, -2.007], [2.007, 7.095, -2.007], [6.02, 1.419, -2.007], [6.02, 7.095, -2.007], [4.013, 5.676, -2.007], [4.013, 0.0, -2.007], [0.0, 5.676, -2.007], [0.0, 0.0, -2.007], [4.013, 4.257, 0.0], [4.013, 9.932, 0.0], [0.0, 4.257, 0.0], [0.0, 9.932, 0.0], [6.02, 8.514, 0.0], [6.02, 2.838, 0.0], [2.007, 8.514, 0.0], [2.007, 2.838, 0.0], [6.02, 7.095, 2.007], [6.02, 1.419, 2.007], [2.007, 7.095, 2.007], [2.007, 1.419, 2.007], [0.0, 0.0, 2.007], [0.0, 5.676, 2.007], [4.013, 0.0, 2.007], [4.013, 5.676, 2.007], [0.0, 9.932, 4.013], [0.0, 4.257, 4.013], [4.013, 9.932, 4.013], [4.013, 4.257, 4.013], [2.007, 2.838, 4.013], [2.007, 8.514, 4.013], [6.02, 2.838, 4.013], [6.02, 8.514, 4.013], [2.007, 1.419, 6.02], [2.007, 7.095, 6.02], [6.02, 1.419, 6.02], [6.02, 7.095, 6.02], [4.013, 5.676, 6.02], [4.013, 0.0, 6.02], [0.0, 5.676, 6.02], [0.0, 0.0, 6.02], [0.027, 4.145, 7.888], [5.974, 2.943, 7.891], [3.957, 4.26, 7.963], [2.043, 2.818, 7.966], [4.046, 9.909, 8.1], [1.97, 8.534, 8.114], [6.051, 8.47, 8.135], [8.005, 10.002, 8.157], [8.028, 5.334, 9.95], [6.013, 1.762, 9.96], [6.023, 6.737, 9.965], [4.201, 0.136, 10.003], [3.877, 5.587, 9.984], [1.834, 6.936, 10.015], [2.177, 1.51, 9.997], [0.012, 0.38, 10.029], [0.182, 4.184, 12.19], [2.196, 2.57, 12.211], [7.064, 9.248, 12.251], [5.88, 2.81, 12.256], [3.855, 4.719, 12.27], [4.525, 10.735, 12.308], [1.271, 7.574, 12.331], [3.934, 8.211, 12.339], [1.839, 10.101, 12.347], [6.102, 6.781, 12.394], [7.795, 0.474, 12.461], [1.595, 5.346, 14.378], [6.688, 4.338, 14.391], [3.807, 3.228, 14.398], [5.969, 1.126, 14.416], [0.833, 2.192, 14.439], [4.492, 6.393, 14.45], [3.022, 0.112, 14.47], [5.267, 9.406, 14.507], [7.466, 7.457, 14.498], [0.16, 10.426, 14.563], [2.356, 8.441, 14.564], [2.071, 3.602, 15.451], [7.159, 2.574, 15.47], [4.257, 1.516, 15.484], [7.921, 5.663, 15.48], [4.986, 4.626, 15.491], [2.794, 6.672, 15.542], [1.343, 0.515, 15.565], [6.445, 10.814, 15.578], [5.732, 7.717, 15.585], [3.553, 9.807, 15.6], [0.63, 8.75, 15.642], [0.37, 3.941, 16.787], [5.478, 2.911, 16.792], [3.282, 4.96, 16.794], [2.56, 1.887, 16.81], [6.208, 5.994, 16.817], [4.746, 11.178, 16.852], [7.658, 0.863, 16.845], [1.101, 7.012, 16.85], [4.029, 8.066, 16.874], [6.929, 9.101, 16.888], [1.839, 10.153, 16.896], [4.503, 6.336, 18.111], [1.582, 5.302, 18.101], [6.693, 4.281, 18.088], [5.23, 9.445, 18.155], [2.316, 8.406, 18.146], [7.42, 7.366, 18.133], [5.959, 1.201, 18.12], [3.045, 0.171, 18.143], [0.123, 10.486, 18.153], [3.773, 3.254, 18.094], [0.856, 2.23, 18.105], [2.793, 6.676, 19.212], [7.898, 5.647, 19.203], [4.981, 4.624, 19.191], [3.522, 9.786, 19.25], [0.604, 8.746, 19.236], [5.711, 7.708, 19.231], [4.252, 1.55, 19.218], [1.33, 0.517, 19.237], [6.439, 10.828, 19.243], [2.062, 3.599, 19.198], [7.17, 2.578, 19.199], [3.96, 7.995, 21.246], [1.048, 6.98, 21.244], [6.151, 5.958, 21.242], [4.675, 11.167, 21.24], [1.755, 10.099, 21.243], [6.876, 9.048, 21.246], [5.435, 2.932, 21.233], [2.497, 1.9, 21.234], [7.583, 0.87, 21.237], [3.252, 4.957, 21.236], [0.316, 3.938, 21.235], [2.791, 6.679, 23.278], [7.897, 5.66, 23.277], [4.98, 4.635, 23.276], [3.521, 9.771, 23.242], [0.6, 8.736, 23.259], [5.708, 7.707, 23.27], [4.252, 1.542, 23.237], [1.33, 0.501, 23.229], [6.437, 10.81, 23.235], [2.062, 3.61, 23.258], [7.167, 2.579, 23.254], [4.503, 6.345, 24.385], [1.585, 5.319, 24.377], [6.688, 4.296, 24.374], [5.228, 9.427, 24.35], [2.312, 8.392, 24.363], [7.418, 7.366, 24.379], [5.956, 1.19, 24.33], [3.042, 0.149, 24.322], [0.119, 10.46, 24.331], [3.775, 3.263, 24.352], [0.853, 2.23, 24.335]]}, "structure_relaxed_in_r2scan": {"lattice_angstrom": [[8.027, 0.0, 0.0], [0.0, 11.351, 0.0], [2.529, 6.073, 40.807]], "species": ["Ti", "Ti", "Ti", "Ti", "Ti", "Ti", "Ti", "Ti", "Ti", "Ti", "Ti", "C", "C", "C", "C", "C", "C", "C", "C", "C", "C", "C", "Ti", "Ti", "Ti", "Ti", "Ti", "Ti", "Ti", "Ti", "Ti", "Ti", "Ti", "Ge", "Ge", "Ge", "Ge", "Ge", "Ge", "Ge", "Ge", "Ge", "Ge", "Ge", "Ge", "Ge", "Ge", "Ge", "Ge", "Ge", "Ge", "Ge", "Ge", "Ge", "Ge", "Ge", "Ge", "Ge", "Ge", "Ge", "Ge", "Ge", "Ge", "Ge", "Ge", "Ge", "Ge", "Ge", "Ge", "Ge", "Ge", "Ge", "Ge", "Ge", "Ge", "Ge", "Ge", "Ge", "Ge", "Ge", "Ge", "Ge", "Ge", "Ge", "Ge", "Ge", "Ge", "Ge", "Ge", "Ge", "Ge", "Ge", "Ge", "Ge", "Ge", "Ge", "Ge", "Ge", "Ge", "Ge", "Ge", "Ge", "Ge", "Ge", "Ge", "Ge", "Ge", "Ge", "Ge", "Ge", "Ge", "Ge", "Ge", "Ge", "Ge", "Ge", "Ge", "Ge", "Ge", "Ge", "Ge", "Ge", "Ge", "Ge", "Ge", "Ge", "Ge", "Ge", "Ge", "Ge", "Ge", "Ge", "Ge", "Ge", "Ge", "Ge", "Ge", "Ti", "Ti", "Ti", "Ti", "Ti", "Ti", "Ti", "Ti", "Ti", "Ti", "Ti", "C", "C", "C", "C", "C", "C", "C", "C", "C", "C", "C", "Ti", "Ti", "Ti", "Ti", "Ti", "Ti", "Ti", "Ti", "Ti", "Ti", "Ti", "C", "C", "C", "C", "C", "C", "C", "C", "C", "C", "C", "Ti", "Ti", "Ti", "Ti", "Ti", "Ti", "Ti", "Ti", "Ti", "Ti", "Ti", "Si", "Si", "Si", "Si", "Si", "Si", "Si", "Si", "Si", "Si", "Si", "Ti", "Ti", "Ti", "Ti", "Ti", "Ti", "Ti", "Ti", "Ti", "Ti", "Ti", "C", "C", "C", "C", "C", "C", "C", "C", "C", "C", "C"], "cartesian_positions_angstrom": [[2.21, 5.088, -15.233], [5.126, 6.121, -15.251], [8.787, 10.26, -15.174], [8.058, 7.166, -15.253], [7.323, 4.042, -15.233], [5.852, 9.238, -15.203], [2.946, 8.198, -15.209], [3.661, -0.062, -15.144], [1.476, 1.984, -15.163], [6.585, 0.958, -15.158], [4.389, 3.01, -15.198], [4.634, 7.848, -13.944], [1.739, 6.813, -13.956], [6.826, 5.772, -14.004], [2.456, 9.918, -13.852], [3.907, 4.738, -13.956], [8.29, 0.615, -13.833], [7.572, 8.889, -13.933], [0.974, 3.703, -13.918], [5.364, -0.397, -13.843], [6.1, 2.65, -13.896], [3.168, 1.643, -13.832], [3.472, 6.453, -12.873], [1.971, 0.263, -12.708], [8.51, 5.444, -12.91], [7.083, -0.784, -12.817], [5.636, 4.391, -12.917], [4.169, 9.545, -12.768], [2.674, 3.402, -12.811], [7.81, 2.358, -12.762], [6.355, 7.491, -12.928], [1.262, 8.489, -12.865], [4.881, 1.34, -12.742], [3.84, -0.178, -10.564], [2.912, 8.134, -10.753], [2.187, 5.341, -10.867], [1.905, 1.84, -10.53], [7.576, 4.028, -10.747], [4.23, 3.597, -10.745], [5.784, 5.914, -10.889], [6.264, 1.559, -10.4], [5.971, 9.122, -10.797], [8.128, 11.042, -10.415], [7.98, 7.435, -10.918], [3.904, 10.167, -8.161], [0.933, 6.35, -9.015], [8.022, 9.99, -8.108], [1.994, 8.536, -8.066], [6.041, 2.708, -8.083], [2.014, 2.756, -8.125], [8.031, 4.168, -8.031], [4.346, 6.688, -9.108], [4.052, 4.183, -8.155], [5.88, 8.692, -8.191], [6.02, 7.095, -6.02], [6.02, 1.419, -6.02], [2.007, 7.095, -6.02], [2.007, 1.419, -6.02], [0.0, 0.0, -6.02], [0.0, 5.676, -6.02], [4.013, 0.0, -6.02], [4.013, 5.676, -6.02], [0.0, 9.932, -4.013], [0.0, 4.257, -4.013], [4.013, 9.932, -4.013], [4.013, 4.257, -4.013], [2.007, 2.838, -4.013], [2.007, 8.514, -4.013], [6.02, 2.838, -4.013], [6.02, 8.514, -4.013], [2.007, 1.419, -2.007], [2.007, 7.095, -2.007], [6.02, 1.419, -2.007], [6.02, 7.095, -2.007], [4.013, 5.676, -2.007], [4.013, 0.0, -2.007], [0.0, 5.676, -2.007], [0.0, 0.0, -2.007], [4.013, 4.257, 0.0], [4.013, 9.932, 0.0], [0.0, 4.257, 0.0], [0.0, 9.932, 0.0], [6.02, 8.514, 0.0], [6.02, 2.838, 0.0], [2.007, 8.514, 0.0], [2.007, 2.838, 0.0], [6.02, 7.095, 2.007], [6.02, 1.419, 2.007], [2.007, 7.095, 2.007], [2.007, 1.419, 2.007], [0.0, 0.0, 2.007], [0.0, 5.676, 2.007], [4.013, 0.0, 2.007], [4.013, 5.676, 2.007], [0.0, 9.932, 4.013], [0.0, 4.257, 4.013], [4.013, 9.932, 4.013], [4.013, 4.257, 4.013], [2.007, 2.838, 4.013], [2.007, 8.514, 4.013], [6.02, 2.838, 4.013], [6.02, 8.514, 4.013], [2.007, 1.419, 6.02], [2.007, 7.095, 6.02], [6.02, 1.419, 6.02], [6.02, 7.095, 6.02], [4.013, 5.676, 6.02], [4.013, 0.0, 6.02], [0.0, 5.676, 6.02], [0.0, 0.0, 6.02], [0.042, 4.136, 7.881], [5.979, 2.943, 7.886], [3.964, 4.263, 7.953], [2.058, 2.805, 7.965], [4.061, 9.901, 8.091], [1.973, 8.545, 8.11], [6.061, 8.455, 8.135], [8.003, 10.004, 8.159], [8.05, 5.332, 9.935], [6.015, 1.763, 9.956], [6.033, 6.72, 9.965], [4.212, 0.111, 9.998], [3.872, 5.58, 9.978], [1.853, 6.952, 10.011], [2.186, 1.482, 9.992], [0.008, 0.365, 10.043], [0.242, 4.253, 12.206], [2.218, 2.488, 12.229], [7.089, 9.258, 12.249], [5.865, 2.772, 12.271], [3.776, 4.755, 12.29], [4.508, 10.754, 12.322], [1.277, 7.445, 12.369], [3.905, 8.18, 12.343], [1.824, 10.112, 12.352], [6.085, 6.731, 12.394], [7.789, 0.546, 12.481], [1.59, 5.35, 14.389], [6.688, 4.325, 14.382], [3.794, 3.224, 14.393], [5.956, 1.143, 14.418], [0.825, 2.206, 14.428], [4.479, 6.394, 14.442], [3.009, 0.133, 14.455], [5.241, 9.413, 14.484], [7.449, 7.457, 14.474], [0.136, 10.439, 14.552], [2.335, 8.448, 14.549], [2.062, 3.602, 15.455], [7.148, 2.575, 15.48], [4.245, 1.519, 15.484], [7.909, 5.665, 15.474], [4.978, 4.633, 15.476], [2.785, 6.69, 15.532], [1.326, 0.519, 15.543], [6.429, 10.814, 15.556], [5.72, 7.727, 15.564], [3.536, 9.814, 15.576], [0.613, 8.757, 15.61], [0.359, 3.947, 16.78], [5.469, 2.916, 16.783], [3.278, 4.966, 16.787], [2.55, 1.888, 16.801], [6.2, 6.007, 16.799], [4.735, 11.177, 16.83], [7.647, 0.863, 16.827], [1.092, 7.028, 16.833], [4.02, 8.075, 16.854], [6.924, 9.104, 16.865], [1.829, 10.15, 16.876], [4.498, 6.348, 18.081], [1.577, 5.314, 18.074], [6.686, 4.294, 18.061], [5.226, 9.454, 18.12], [2.313, 8.419, 18.114], [7.415, 7.378, 18.1], [5.951, 1.205, 18.09], [3.038, 0.175, 18.113], [0.116, 10.491, 18.122], [3.767, 3.264, 18.068], [0.849, 2.239, 18.077], [2.785, 6.689, 19.181], [7.89, 5.66, 19.176], [4.976, 4.636, 19.164], [3.518, 9.797, 19.218], [0.597, 8.756, 19.21], [5.704, 7.719, 19.2], [4.247, 1.561, 19.188], [1.325, 0.528, 19.201], [6.431, 10.838, 19.208], [2.057, 3.612, 19.172], [7.165, 2.587, 19.172], [3.961, 8.012, 21.219], [1.054, 7.008, 21.22], [6.151, 5.994, 21.217], [4.692, 11.177, 21.213], [1.775, 10.103, 21.217], [6.884, 9.06, 21.22], [5.455, 2.937, 21.202], [2.492, 1.908, 21.205], [7.606, 0.871, 21.208], [3.27, 4.978, 21.21], [0.313, 3.954, 21.207], [2.787, 6.689, 23.26], [7.888, 5.672, 23.255], [4.976, 4.645, 23.251], [3.518, 9.776, 23.223], [0.593, 8.742, 23.243], [5.7, 7.714, 23.258], [4.245, 1.549, 23.21], [1.326, 0.505, 23.206], [6.43, 10.815, 23.214], [2.055, 3.621, 23.227], [7.163, 2.586, 23.229], [4.496, 6.35, 24.37], [1.577, 5.326, 24.352], [6.684, 4.299, 24.348], [5.225, 9.437, 24.334], [2.308, 8.403, 24.342], [7.411, 7.375, 24.362], [5.952, 1.196, 24.305], [3.042, 0.158, 24.297], [0.116, 10.469, 24.31], [3.768, 3.27, 24.323], [0.851, 2.234, 24.307]]}}], "notes_on_the_results": {"notes": ["a negative interface energy may mean that the two crystals gain by reacting, or may come from where a free chemical potential was put in its range. The barrier is that of the arrangements found, and another search could give a different one", "the search could add or remove atoms at the chemical potentials given, as if from a reservoir, and the interface energy includes what that gained; had the two crystals been their only source, with pure elements left over, the same cells would give 1.41 J/m², or less if those elements reacted in turn"]}, "run_times": ["structure search with the learned potential PET-MAD, 3 runs (218 to 272 atoms): 1,170 to 1,544 s each on 16 vCPUs (AMD EPYC).", "r²SCAN relaxation in our DFT code (218 atoms): 334 s on 16 vCPUs (Intel Xeon).", "r²SCAN single point in our DFT code (218 atoms): 843 s on 60 vCPUs (AMD EPYC).", "r²SCAN relaxation in our DFT code (225 atoms): 419 s on 60 vCPUs (AMD EPYC).", "r²SCAN single point in our DFT code (225 atoms): 120 s on 60 vCPUs (AMD EPYC)."]}